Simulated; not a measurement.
{"formula": "RbTaO3", "space_group": "C2/m", "property": "Seebeck coefficient against doping and temperature", "of": {"carriers": "holes"}, "method": {"name": "Boltzmann equation at a constant relaxation time, on HSE06's bands with spin–orbit coupling, as our own script fitted them to its levels and r²SCAN's", "program": "The DFT code and BoltzTraP2 26.3.1", "known_error": "In our only tests with gaps over 1 eV in r²SCAN, on three oxides and TiCoSb, whose gaps reach 2.2 eV, it fell short of all 14 measured coefficients, typically by a third. Our checks add no k-points between the lines that a note describes, so a value can occasionally be off by several times what they show, above all where many bands cross near an edge, as in a supercell."}, "notes": ["Each mass is that of one parabolic band with as many holes and the same conductivity or Seebeck coefficient.", "The values without an axis are for grains of all orientations side by side. In so low a symmetry the axes are the conductivity's principal ones, which are found anew at each doping and temperature.", "While one sign of carrier conducts, the coefficient depends on how the relaxation time changes with energy, and not on its length. The second set of values has scattering in proportion to the density of states, which in doped crystals missed measurements by more, nearly always falling short, and sometimes had the wrong sign.", "Doping only moves the Fermi level in the static crystal's bands, which is crude at 10²¹ per cm³. Phonon drag and polarons are left out, and whether the crystal can be so doped or so heated isn't calculated.", "The remaining notes are on the crystal's structure and ground state.", "In a wide-gap oxide of Ti, V, Nb, Ta, Mo or W, the gap in r²SCAN is typically 0 to 15% below the measured edge of absorption, by our tests."], "caution": "Some of these results are doubtful; see the notes after them.", "structure": {"cell": {"a": 9.614, "b": 8.52, "c": 8.169, "beta": 95.06}, "sites": [["Rb", "4g", 0, 0.234, 0], ["Rb", "4i", 0.3382, 0, 0.2608], ["Ta", "4h", 0, 0.1894, 0.5], ["Ta", "4i", 0.2604, 0, 0.6959], ["O", "4i", 0.1227, 0, 0.448], ["O", "4i", 0.3315, 0, 0.909], ["O", "8j", 0.1135, 0.34, 0.3977], ["O", "8j", 0.1197, 0.1672, 0.7111]], "relaxed_in": "r²SCAN", "starting_structure": "a measured one from the Crystallography Open Database"}, "values": {"net_doping_per_cm3": [1e+18, 1e+19, 1e+20, 1e+21], "seebeck_coefficient_microvolt_per_K": {"300 K": [743, 544, 346, 141], "600 K": [786, 588, 389, 189], "900 K": [828, 629, 431, 235]}, "seebeck_coefficient_with_scattering_by_density_of_states_microvolt_per_K": {"300 K": [752, 554, 356, 163], "600 K": [806, 608, 409, 211], "900 K": [837, 639, 440, 242]}, "seebeck_coefficient_by_axis_microvolt_per_K": {"best conducting": {"300 K": [742, 543, 344, 139], "600 K": [772, 574, 375, 172], "900 K": [801, 603, 404, 205]}, "second": {"300 K": [718, 520, 321, 152], "600 K": [827, 629, 430, 233], "900 K": [875, 676, 478, 282]}, "third": {"300 K": [780, 582, 382, 138], "600 K": [778, 580, 382, 186], "900 K": [832, 633, 435, 243]}}, "conductivity_over_relaxation_time_1e18_per_ohm_m_s": {"300 K": [0.0022, 0.022, 0.22, 1.9], "600 K": [0.0014, 0.014, 0.14, 1.3], "900 K": [0.0012, 0.012, 0.12, 1.1]}, "conductivity_over_relaxation_time_by_axis_1e18_per_ohm_m_s": {"best conducting": {"300 K": [0.0041, 0.041, 0.41, 3.5], "600 K": [0.0025, 0.025, 0.25, 2.2], "900 K": [0.0019, 0.019, 0.18, 1.7]}, "second": {"300 K": [0.0015, 0.014, 0.14, 1.1], "600 K": [0.00097, 0.0097, 0.097, 0.94], "900 K": [0.00098, 0.0098, 0.098, 0.97]}, "third": {"300 K": [0.0011, 0.011, 0.11, 1.1], "600 K": [0.00079, 0.0079, 0.078, 0.68], "900 K": [0.00064, 0.0064, 0.064, 0.59]}}, "fermi_level_below_the_valence_band_top_eV": {"300 K": [-0.18, -0.13, -0.07, 0.0], "600 K": [-0.41, -0.29, -0.17, -0.04], "900 K": [-0.63, -0.46, -0.28, -0.09]}, "conductivity_mass_in_electron_masses": {"300 K": [13, 13, 13, 15], "600 K": [20, 20, 20, 22], "900 K": [24, 24, 24, 26]}, "seebeck_mass_in_electron_masses": {"300 K": [6.9, 6.9, 6.8, 5.6], "600 K": [4.8, 4.8, 4.8, 4.4], "900 K": [4.4, 4.4, 4.4, 4.3]}, "highest_power_factor_over_relaxation_time_1e10_W_per_m_K2_s": {"300 K": 4.3, "600 K": 4.6, "900 K": 6.0}, "doping_at_that_power_factor_per_cm3": {"300 K": 5e+20, "600 K": 9e+20, "900 K": 1e+21}, "seebeck_coefficient_at_that_power_factor_microvolt_per_K": {"300 K": 201, "600 K": 196, "900 K": 235}, "gap_of_these_bands_eV": 5.14}, "ground_state": {"method": "r²SCAN", "program": "dft", "energy_above_hull_meV_per_atom": 0, "magnetic_order": "none"}, "notes_on_the_results": {"notes": ["The holes are so heavy that they may hop rather than move in bands, which the calculation assumes.", "The bands are r²SCAN's, corrected by a fit to HSE06's own levels at 37 k-points. Near the edges the fit misses a point that is left out of it by about 2 meV, on average.", "The bands have a gap of 5.14 eV, against a gap of 4.09 eV in r²SCAN with spin–orbit coupling.", "Within 0.3 eV of their top, the valence bands have maxima at the zone-boundary point k = (0.5, 0.5, 0) (one valley), at Γ (one valley, 0.15 eV lower), at the zone-boundary point k = (1, 0, 0) (one valley, 0.20 eV lower) and at the zone-boundary point k = (0, 0, 0.5) (one valley, 0.28 eV lower). Here k is in the reciprocal axes of the conventional cell. Valleys with a barrier of under 15 meV between them count as one. Where two bands cross, the interpolation can make the crossing look like a valley.", "The sums count the calculated bands' states within 1.2 eV of the band edges, with BoltzTraP2's limit on the Fermi function's argument (fd._FD_XMAX) set to 60. For the second set, our script finds the mean squared velocity at each energy in bins of 0.005 meV, on up to eight randomly shifted k-meshes.", "BoltzTraP2 interpolated the bands from 175 k-points that symmetry leaves distinct, and misses further points near the edges by about 1 meV. The crystal's lattice planes lie up to 8.1 Å apart, so each k-point near a band edge was put on a line of 16 across the zone, at right angles to those planes. As a check, the sums were repeated with lines of half as many, and with a Fourier series that is smoother from one line to the next, each time with other random shifts. That changes the given tables of Seebeck coefficients and conductivities by 2% or less, with a coefficient's size taken as at least 86 μV/K and at most 500.", "The highest power factor is sought among the dopings of 10¹⁷ to 10²¹ per cm³ that give the coefficient the carriers' own sign, and leave the Fermi level within 0.5 eV of the gap. At 900 K it is still rising at one of those limits."]}, "run_times": {"this_property": ["r²SCAN+SOC single point with band energies, 4 runs (20 atoms, 32 k-points): from 23 s (bands at 9 k-points) to 50 s (bands at 42 k-points) on 16 vCPUs (Intel Xeon), summing to 2.1 min.", "Gaussian-process model of a hybrid's correction to the bands, 3 runs: 1 to 2 s each on 4 vCPUs (AMD EPYC), summing to 4 s.", "HSE06+SOC single point with band energies, 3 runs (20 atoms, 16 k-points, light settings): from 74 s (bands at 12 k-points) to 2.1 min (bands at 9 k-points) on 32 vCPUs, summing to 4.8 min.", "r²SCAN+SOC single point with band energies, 2 runs (20 atoms, 32 k-points, bands at 67 k-points): 71 s each on 16 vCPUs (Intel Xeon).", "BoltzTraP2, band interpolation and Boltzmann transport, 3 runs (20 atoms, 17 bands): from 16 s (91 irreducible k-points) to 20 s (175 irreducible k-points) on 4 vCPUs (AMD EPYC), summing to 55 s.", "BoltzTraP2, band interpolation and search for valleys (20 atoms, 17 bands, 47 irreducible k-points): 2 s on 4 vCPUs (AMD EPYC).", "Together these used 3.9 vCPU-hours."]}}